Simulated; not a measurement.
{"formula": "Ca2MgPuO6", "space_group": "P2_1/c", "property": "electric field gradients and quadrupole couplings", "method": {"name": "r²SCAN+U (U = 1 eV on Pu)", "program": "dft", "known_error": "In our tests on 74 crystals, none a known magnet or with a U, 83 quadrupole couplings lay typically 10% from the measured ones, but small ones can be far off, and in four salts with nearly degenerate d orbitals Fe's Mössbauer splittings were mostly 1.6 to 3 times too large."}, "notes": ["The gradients are for atoms at rest. Vzz is the tensor's principal value of largest size. A coupling is the size of eQVzz/h, for the isotope's tabulated quadrupole moment Q (Stone, IAEA, INDC(NDS)-0833, 2021). A site's number counts its element's sites in the structure's order.", "Spin–orbit coupling is left out, which can move the gradients at and beside Pu. In our tests it moved some heavy elements' by next to nothing, and Bi's in Bi₂Se₃ by over half.", "The gradients are those of the magnetic state, whose order, uneven filling of the orbitals or slight distortion can give a site a gradient or an asymmetry that the structure's symmetry forbids. Where it makes a site's atoms differ, the largest is given. An NQR line leaves out the hyperfine field of that order, which would split it.", "The remaining notes are on the crystal's structure and ground state.", "r²SCAN+U can choose the wrong magnetic order, or give one to a crystal that really has none."], "caution": "Some of these results are doubtful; see the notes after them.", "values": {"sites": {"Ca": {"Vzz_1e21_V_per_m2": -2.52, "asymmetry": 0.51, "isotope": "43Ca", "quadrupole_coupling_size_MHz": 2.49, "highest_NQR_line_MHz": 0.518}, "Mg": {"Vzz_1e21_V_per_m2": 0.32, "asymmetry": 0.37, "Vzz_axis": "at 56° to its shortest bond (to O)", "isotope": "25Mg", "quadrupole_coupling_size_MHz": 1.52, "highest_NQR_line_MHz": 0.446}, "Pu": {"Vzz_1e21_V_per_m2": null}, "O1": {"Vzz_1e21_V_per_m2": 3.34, "asymmetry": 0.92, "isotope": "17O", "quadrupole_coupling_size_MHz": 2.07, "highest_NQR_line_MHz": 0.554}, "O2": {"Vzz_1e21_V_per_m2": 3.33, "asymmetry": 0.3, "isotope": "17O", "quadrupole_coupling_size_MHz": 2.06, "highest_NQR_line_MHz": 0.608}, "O3": {"Vzz_1e21_V_per_m2": 3.59, "asymmetry": 0.46, "isotope": "17O", "quadrupole_coupling_size_MHz": 2.22, "highest_NQR_line_MHz": 0.642}}}, "structure": {"cell": {"a": 5.555, "b": 5.716, "c": 9.668, "beta": 124.76}, "sites": [["Ca", "4e", 0.2327, 0.0546, 0.7473], ["Mg", "2a", 0, 0, 0], ["Pu", "2d", 0.5, 0, 0.5], ["O", "4e", 0.1479, 0.1964, 0.4479], ["O", "4e", 0.2432, 0.7052, 0.4413], ["O", "4e", 0.3605, 0.0413, 0.2529]], "relaxed_in": "r²SCAN+U (U = 1 eV on Pu)", "starting_structure": "a calculated one from the Alexandria database"}, "ground_state": {"method": "r²SCAN+U", "program": "dft", "energy_above_hull_meV_per_atom": 33, "magnetic_order": "ferromagnetic"}, "notes_on_the_results": {"notes": ["In 10²¹ V/m², Vzz comes out as +9.44 (asymmetry 0.90) at Pu. That isn't given as a value, since the f shell may be partly filled, and this calculation can't be relied on for which of its orbitals are filled.", "Where the asymmetry is near 1, Vzz's sign and axis say little.", "The remaining notes are on the crystal's structure and ground state.", "The ground state's moments on plutonium are the spins alone, without the orbital moments that spin–orbit coupling brings. The real moments on plutonium, and their order, may be quite different, or they may vanish.", "The electrons with a U may settle in several states, and this is the lowest that a search found in this cell."]}, "run_times": {"this_property": ["r²SCAN+U single point with electric field gradients (20 atoms, 192 k-points, spin-polarised): 79 s on 16 vCPUs (Intel Xeon)."]}}